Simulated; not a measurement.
{"formula": "La5Ga2", "space_group": "Ibam", "property": "electron–phonon coupling and superconductivity", "method": {"name": "An attempt at harmonic phonons and their coupling to the electrons by linear response in r²SCAN, without spin–orbit coupling", "program": "dft", "known_error": "In our tests, several metals that have been made had an imaginary phonon in PBEsol, and of the 48 that didn't, three had one in r²SCAN."}, "structure": {"cell": {"a": 8.146, "b": 15.286, "c": 6.831}, "sites": [["La", "4a", 0, 0, 0.25], ["La", "8g", 0, 0.2426, 0.25], ["La", "8j", 0.1573, 0.4235, 0], ["Ga", "8j", 0.2349, 0.6248, 0]], "relaxed_in": "r²SCAN", "starting_structure": "a calculated one from the Alexandria database"}, "values": {"electron_phonon_coupling_lambda": null, "superconducting_temperature_K": null}, "ground_state": {"method": "r²SCAN", "program": "dft", "energy_above_hull_meV_per_atom": 40, "magnetic_order": "none"}, "notes_on_the_results": {"notes": ["No value is given. In r²SCAN it has an imaginary harmonic phonon, of 3.5i meV at Γ. The crystal may distort, or be held by its atoms' own motion, or the functional may be wrong. A mode this small can also come from too few k-points. In that phonon, La has 96% of the atoms' mean square displacement. That displacement is 87% along a and 13% along c. Of the mean square motion between La and its nearest neighbours (La and Ga), 27% is along the bonds and the rest across them."]}, "run_times": {"this_property": ["r²SCAN single point (14 atoms, 24 k-points): 14 s on 4 vCPUs (Intel Xeon).", "r²SCAN single point (14 atoms, 240 k-points): 23 s on 16 vCPUs (Intel Xeon).", "r²SCAN relaxation (14 atoms, 96 k-points, 2 steps): 12 s on 16 vCPUs (Intel Xeon).", "r²SCAN DFPT electron–phonon coupling with its ground state, Boltzmann resistivity and Eliashberg equations, stopped early after an imaginary phonon (14 atoms, 72 k-points, 9-point q-mesh): 13 min on 60 vCPUs (Intel Xeon).", "Together these used 13 vCPU-hours."]}}